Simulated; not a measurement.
{"formula": "Sr2RhF8", "space_group": "C2/m", "property": "surface energy and band edges", "of": {"face": "(1 1 0)", "termination": "F, with Sr at 0.42 Å beneath it as cut"}, "method": {"name": "r²SCAN on a slab, with HSE06 for the band edges that are marked so", "program": "dft", "known_error": "Magnets with a gap are untested, and on ten faces of other crystals ionisation energies were on average 0.8 eV too low in r²SCAN and 0.4 eV off in HSE06, and up to 1.7 and 1.1 too low."}, "notes": ["The slab was started in the crystal's magnetic order, and no other was tried at the face.", "The moments are sizes, for each element's outermost atoms, however deep those lie. Each is within a sphere whose radius is about 0.4 of its atom's shortest bond, so a change in that bond at the face changes the value by that alone.", "The cut breaks 14.0 Sr–F (2.39 to 2.52 Å) bonds per nm², for the two new faces together.", "The slab's atoms weren't shaken in DFT, so any distortion that orders the orbitals at the face may have been missed. In our tests with a U on six faces whose ions have a choice of orbitals, shaking lowered two surface energies, by 12 and 23%.", "The slab is bare and stoichiometric. A learned potential (PET-OMat) chose its cut and starting positions, from which r²SCAN relaxed it, with its middle held. A reconstruction may have been missed.", "The remaining notes are on the crystal's structure and ground state.", "r²SCAN can choose the wrong magnetic order, or give one to a crystal that really has none."], "caution": "Some of these results are doubtful; see the notes after them.", "structure": {"cell": {"a": 10.079, "b": 7.609, "c": 4.692, "beta": 110.11}, "sites": [["Sr", "4i", 0.3386, 0, 0.6388], ["Rh", "2a", 0, 0, 0], ["F", "4i", 0.1143, 0, 0.758], ["F", "4i", 0.4088, 0, 0.1903], ["F", "8j", 0.1264, 0.1749, 0.2542]], "relaxed_in": "r²SCAN", "starting_structure": "a calculated one from the Alexandria database", "slab": {"atoms": 66, "thickness_A": 17.8, "surface_cell": {"a": 6.31, "b": 9.38, "gamma": 105.9}}}, "values": {"surface_energy_J_per_m2": 0.54, "ionisation_energy_eV": 6.43, "electron_affinity_eV": 5.98, "ionisation_energy_hse06_eV": 7.89, "electron_affinity_hse06_eV": 5.6, "gap_at_face_eV": 0.45, "tensile_surface_stress_averaged_over_directions_N_per_m": 1.7, "outer_atoms_move_out_from_slab_middle_A": {"F": 0.07}, "moment_within_spheres_of_topmost_atoms_μB": {"Rh": 0.56}, "their_moment_within_spheres_in_the_crystal_μB": {"Rh": 0.56}}, "ground_state": {"method": "r²SCAN", "program": "dft", "energy_above_hull_meV_per_atom": 19, "magnetic_order": "antiferromagnetic"}, "notes_on_the_results": {"notes": ["The crystal itself has a stress across the face that comes to 1.1 N/m, so the surface stress may be off by about as much.", "The remaining notes are on the crystal's structure and ground state.", "Without a U, the gap in r²SCAN of a compound with moments on an open d shell can be several times too narrow.", "The ground state leaves out spin–orbit coupling, which is strong on Rh, and can change or remove the moments, and with them the order and any gap."]}, "run_times": {"this_property": ["The learned potential PET-OMat, first guess at the structure, which DFT may not use (22 atoms): 9 s on 4 vCPUs (AMD EPYC).", "The learned potential PET-OMat, screening and relaxations of candidate slabs, 3 runs (at most 96 atoms): from 95 s (1 face) to 6.3 min (12 faces) on 16 vCPUs (AMD EPYC), summing to 9.7 min.", "r²SCAN relaxation in a fixed cell, 6 runs (spin-polarised, cell with vacuum): from 57 s (66 atoms, 9 k-points, 5 steps) to 6.5 min (66 atoms, 12 k-points, 4 steps) on 16 vCPUs (AMD EPYC), summing to 16 min.", "r²SCAN single point, 12 runs (spin-polarised): from 12 s (22 atoms, 81 k-points) to 4.7 min (66 atoms, 15 k-points, cell with vacuum) on 16 vCPUs (AMD EPYC), summing to 16 min.", "r²SCAN single point with band energies, 4 runs (spin-polarised): from 10 s (22 atoms, 63 k-points, bands at 1 k-point) to 6.3 min (66 atoms, 15 k-points, bands at 17 k-points, cell with vacuum) on 16 vCPUs (AMD EPYC), summing to 16 min.", "r²SCAN single point with band energies (22 atoms, 30 k-points, bands at 1 k-point, spin-polarised): 15 s on 4 vCPUs (AMD EPYC).", "HSE06 single point with band energies (22 atoms, 30 k-points, bands at 3 k-points, spin-polarised): 41 s on 16 vCPUs (AMD EPYC).", "HSE06 single point, 3 runs (spin-polarised, cell with vacuum): from 3.1 min (44 atoms, 6 k-points) to 7.9 min (66 atoms, 6 k-points) on 16 vCPUs (AMD EPYC), summing to 16 min.", "Together these used 20 vCPU-hours.", "These runs were for 3 cuts of its faces together."]}}